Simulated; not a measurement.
{"material": "Hf0.5Zr0.5O2 with Y on 6.25% of the cation sites and compensating vacancies on 1.56% of the O sites, stress-free", "series": ["Hf0.5Zr0.5O2 with 2 X on cation sites and 1 anion vacancy, in a cell of 32 formula units, stress-free: the element X changes", "Fluorite oxides with 2 Y on cation sites and 1 anion vacancy, in a cell of 32 formula units, stress-free: the host changes", "Hf0.5Zr0.5O2 with 2n Y on cation sites and n anion vacancies, in a cell of 32 formula units, stress-free: the number n changes"], "method": "Plane-wave PAW DFT in our DFT code, with static nuclei, in a neutral periodic cell of 32 formula units, Hf15Zr15Y2O63. Structures were searched with the learned potential PET-MAD, which also proposed the steps, and relaxed on r²SCAN+rVV10's forces at the k-point (¼, ¼, ¼). Values in r²SCAN, PBEsol and LDA are each relaxed again in that functional, on its own lattice, and HSE06's are single points on the r²SCAN+rVV10 structures. Energies, gaps and charges are taken on four k-points that include Γ, after a search for lower electronic states, which also tries spin in the main method, and in the others if the gap is narrow. A gap is between the last filled and the first empty level there, a defect's included. The smooth cutoff is centred at 570 eV, or 510 eV in HSE06. The cell's edges are free and its angles held, but for the monoclinic phase's own. The polar phase's long axis is a, its polar and spacer layers alternate along b, and its polar axis is c. Space groups are those of the pure oxides. Each phase was tested for a plateau by relaxing its atoms further, towards 0.001 eV/Å, and then its cell if they moved, and any fall of over 0.5 meV per formula unit was kept. The cations are in one fixed quasi-random arrangement. Coordinations are Hoppe's effective ones, with their weighted bond lengths. PET-MAD tried each compensating vacancy or guest anion on each site in turn, separately in each stress-free phase. The search for the tetragonal phase leans against forms in which Hf and Zr lose their eighth bond, and of two searches for a sevenfold phase, one that keeps it whole is preferred to one that half collapses. Two cells' levels are lined up by the mean electrostatic potential at their O atoms. There is no vibrational, surface or interface energy.", "known_errors": ["The checks against measurements give mean differences, for r²SCAN+rVV10 unless another method is named. Our marks were set beforehand. A value's is in brackets, and changes between compositions or stresses have to be within 50% of their size, with 80% going the right way.", "The polar phase's lattice constants, against measured ones of HfO2 with Ce, Y or Zr and of ZrO2: 0.6% off on 16 values (mark 1%). This met our marks.", "The HSE06 gap, against a film of Hf0.5Zr0.5O2: 6% too high on 1 value (mark 10%). This met our marks.", "The tetragonal phase's energy over the monoclinic's at 0 K, against the heats of that change in hot HfO2 and ZrO2: 28% too high on 2 values (mark 30%); the change is 98% off. This missed our marks.", "Whether the dopants with which one lab found a high remanent polarisation (Y, La, Sr, Ba, Nd, Sm and Er) favour polar over monoclinic HfO2, at 6.25%, more than those with a low one (Al, Ga, In, Mg, Co and Ni): 42 of 42 pairs go the right way. This met our marks. The order within either group wasn't tested.", "Which way HfO2's phases move with more Y, Sr, Ba, Mg or Ce, against experiment: 5 of 6 go the right way. This met our marks. The wrong one is Mg's.", "Other dopants weren't checked, nor the effects of vacancies or strain.", "VASP's r²SCAN+rVV10 differs by 6% on 23 energies (of 36 meV per formula unit on average).", "In undoped crystals, on 33 energies (of 47 meV per formula unit on average), the differences from the RPA are 6% for r²SCAN+rVV10, 33% for r²SCAN, 13% for PBEsol, 35% for LDA and 50% for HSE06.", "A doped cell's stress-free phases are searched twice, the second time harder. So a lower form may remain.", "Another quasi-random arrangement of the dopants changed 84 energies between phases by 24% on average, and 28 meV per formula unit at most."], "energy_over_the_polar_phase_meV_per_formula_unit": {"monoclinic (P2₁/c)": {"r²SCAN+rVV10": -28.1, "r²SCAN": -45.9, "PBEsol": -46.0, "LDA": -32.3, "HSE06": -59.2, "methods_agree_on_the_sign": "yes"}, "antipolar orthorhombic (Pbca)": {"r²SCAN+rVV10": -12.6, "r²SCAN": -9.2, "PBEsol": -10.0, "LDA": -11.8, "HSE06": -6.5, "methods_agree_on_the_sign": "yes"}, "tetragonal (P4₂/nmc)": {"r²SCAN+rVV10": 19.3, "r²SCAN": 24.9, "PBEsol": 18.1, "LDA": 1.6, "HSE06": 22.7, "methods_agree_on_the_sign": "too close to tell"}}, "lowest_of_these": {"r²SCAN+rVV10": "monoclinic", "r²SCAN": "monoclinic", "PBEsol": "monoclinic", "LDA": "monoclinic", "HSE06": "monoclinic"}, "r²SCAN+rVV10_over_the_polar_phase_in_two_other_quasi_random_arrangements_searched_once_meV_per_formula_unit": [{"monoclinic": -33.4, "antipolar": -16.5, "tetragonal": 15.4}, {"monoclinic": -31.0, "antipolar": -13.2, "tetragonal": 15.3}], "changes": {"from": "Hf0.5Zr0.5O2, stress-free", "the monoclinic (P2₁/c) phase's energy over the polar phase's, in meV per formula unit": {"r²SCAN+rVV10": 10.8, "r²SCAN": 9.8, "PBEsol": 10.4, "LDA": 11.9, "HSE06": 6.4, "methods_agree_on_the_sign": "yes"}, "the antipolar orthorhombic (Pbca) phase's energy over the polar phase's, in meV per formula unit": {"r²SCAN+rVV10": 4.2, "r²SCAN": 3.8, "PBEsol": 4.0, "LDA": 4.1, "HSE06": 4.0, "methods_agree_on_the_sign": "yes"}, "the tetragonal (P4₂/nmc) phase's energy over the polar phase's, in meV per formula unit": {"r²SCAN+rVV10": -34.6, "r²SCAN": -31.5, "PBEsol": -32.4, "LDA": -37.6, "HSE06": -31.5, "methods_agree_on_the_sign": "yes"}, "the polar phase's gap, in eV": {"r²SCAN+rVV10": -0.79, "r²SCAN": -0.71, "PBEsol": -0.64, "LDA": -0.7, "HSE06": -0.82, "methods_agree_on_the_sign": "yes"}, "the polar phase's last filled and first empty levels, in eV": {"HSE06": [0.0, -0.82]}}, "phases": {"polar orthorhombic (Pca2₁)": {"search": "PET-MAD relaxed 91 starts, of which 91 kept this phase, and r²SCAN+rVV10 refined 18.", "r²SCAN+rVV10": {"a_b_c_A": [5.262, 5.055, 5.091], "volume_per_cation_site_A3": 33.86, "by_element": {"Y": {"coordination": 6.4, "bond_A": 2.257, "bader_charge_e": 2.24}, "Hf": {"coordination": 6.7, "bond_A": 2.131, "bader_charge_e": 2.73}, "Zr": {"coordination": 6.6, "bond_A": 2.142, "bader_charge_e": 2.69}, "O": {"coordination": 3.4, "bond_A": 2.14, "bader_charge_e": -1.36}}, "mean_anion_shifts_from_fluorite_A": {"tetragonal_along_a": 0.344, "polar_along_c": 0.272, "antipolar_along_c": 0.269}, "rms_shift_from_the_pure_phase_A": 0.09}, "r²SCAN": {"a_b_c_A": [5.278, 5.067, 5.106]}, "PBEsol": {"a_b_c_A": [5.253, 5.05, 5.084]}, "LDA": {"a_b_c_A": [5.207, 5.012, 5.042]}, "gap_eV": {"r²SCAN+rVV10": 3.79, "r²SCAN": 3.87, "PBEsol": 3.39, "LDA": 3.35, "HSE06": 4.9}, "lowest_sites_found": [{"what": "anion vacancy", "bonded_sites": ["Hf", "Y", "Zr"], "nearest_dopant_A": 2.0}]}, "monoclinic (P2₁/c)": {"search": "PET-MAD relaxed 91 starts, of which 91 kept this phase, and r²SCAN+rVV10 refined 17.", "r²SCAN+rVV10": {"a_b_c_A": [5.315, 5.151, 5.204], "angles_deg": [90.0, 90.0, 99.3], "volume_per_cation_site_A3": 35.15, "by_element": {"Y": {"coordination": 6.8, "bond_A": 2.266, "bader_charge_e": 2.24}, "Hf": {"coordination": 6.6, "bond_A": 2.123, "bader_charge_e": 2.72}, "Zr": {"coordination": 6.6, "bond_A": 2.137, "bader_charge_e": 2.68}, "O": {"coordination": 3.4, "bond_A": 2.137, "bader_charge_e": -1.36}}}, "r²SCAN": {"a_b_c_A": [5.336, 5.168, 5.209], "angles_deg": [90.0, 90.0, 99.4]}, "PBEsol": {"a_b_c_A": [5.308, 5.146, 5.199], "angles_deg": [90.0, 90.0, 99.6]}, "LDA": {"a_b_c_A": [5.256, 5.103, 5.164], "angles_deg": [90.0, 90.0, 99.5]}, "gap_eV": {"r²SCAN+rVV10": 4.12, "r²SCAN": 4.19, "PBEsol": 3.69, "LDA": 3.64, "HSE06": 5.24}, "last_filled_and_first_empty_levels'_shifts_from_the_polar_phase_eV": {"HSE06": [0.06, 0.4]}, "lowest_sites_found": [{"what": "anion vacancy", "bonded_sites": ["Hf", "Hf", "Zr"], "nearest_dopant_A": 3.6}]}, "antipolar orthorhombic (Pbca)": {"search": "PET-MAD relaxed 91 starts, of which 91 kept this phase, and r²SCAN+rVV10 refined 18.", "r²SCAN+rVV10": {"a_b_c_A": [5.252, 5.029, 5.094], "volume_per_cation_site_A3": 33.63, "by_element": {"Y": {"coordination": 6.4, "bond_A": 2.255, "bader_charge_e": 2.23}, "Hf": {"coordination": 6.8, "bond_A": 2.133, "bader_charge_e": 2.73}, "Zr": {"coordination": 6.7, "bond_A": 2.146, "bader_charge_e": 2.69}, "O": {"coordination": 3.4, "bond_A": 2.142, "bader_charge_e": -1.36}}}, "r²SCAN": {"a_b_c_A": [5.262, 5.043, 5.108]}, "PBEsol": {"a_b_c_A": [5.245, 5.023, 5.086]}, "LDA": {"a_b_c_A": [5.204, 4.984, 5.044]}, "gap_eV": {"r²SCAN+rVV10": 3.93, "r²SCAN": 4.01, "PBEsol": 3.52, "LDA": 3.48, "HSE06": 5.03}, "last_filled_and_first_empty_levels'_shifts_from_the_polar_phase_eV": {"HSE06": [-0.09, 0.04]}, "lowest_sites_found": [{"what": "anion vacancy", "bonded_sites": ["Hf", "Y", "Zr"], "nearest_dopant_A": 2.0}]}, "tetragonal (P4₂/nmc)": {"search": "PET-MAD relaxed 91 starts, of which 91 kept this phase, and r²SCAN+rVV10 refined 18.", "r²SCAN+rVV10": {"a_b_c_A": [5.166, 5.08, 5.089], "volume_per_cation_site_A3": 33.38, "by_element": {"Y": {"coordination": 7.7, "bond_A": 2.313, "bader_charge_e": 2.26}, "Hf": {"coordination": 6.6, "bond_A": 2.138, "bader_charge_e": 2.73}, "Zr": {"coordination": 6.9, "bond_A": 2.162, "bader_charge_e": 2.7}, "O": {"coordination": 3.4, "bond_A": 2.159, "bader_charge_e": -1.36}}, "rms_shift_from_the_pure_phase_A": 0.13, "share_of_Hf_and_Zr_with_eight_bonds_of_those_that_vacancies_allow": 0.99}, "r²SCAN": {"a_b_c_A": [5.192, 5.092, 5.1]}, "PBEsol": {"a_b_c_A": [5.152, 5.072, 5.081]}, "LDA": {"a_b_c_A": [5.088, 5.032, 5.043]}, "gap_eV": {"r²SCAN+rVV10": 4.67, "r²SCAN": 4.7, "PBEsol": 4.12, "LDA": 4.06, "HSE06": 5.81}, "last_filled_and_first_empty_levels'_shifts_from_the_polar_phase_eV": {"HSE06": [-0.12, 0.8]}, "lowest_sites_found": [{"what": "anion vacancy", "bonded_sites": ["Hf", "Hf", "Zr", "Zr"], "nearest_dopant_A": 4.0}]}, "non-polar orthorhombic (Pbcn)": {"search": "PET-MAD relaxed 91 starts, of which 87 kept this phase, and r²SCAN+rVV10 refined 18.", "not_found": "In r²SCAN+rVV10 it relaxed to a structure nearer to the polar phase. It ended 0.09 Å rms from the pure polar phase, with 0 atoms over 0.7 Å from its sites, and 6% of the way to another variant of it. That end lies at +0.4 meV per formula unit from the polar phase."}}, "r²SCAN+rVV10_structure_of_the_polar_phase": {"cell_A": [[10.525, 0.0, 0.0], [0.0, 10.11, 0.0], [0.0, 0.0, 10.182]], "fractional_positions": {"Y": "0.0119 0.0049 0.0029; 0.2348 0.5137 0.2579", "Hf": "0.0156 0.0099 0.4984; 0.9810 0.2412 0.7499; 0.0154 0.5095 0.5034; 0.9847 0.7414 0.2503; 0.2644 0.2410 0.5022; 0.2659 0.7442 0.5019; 0.5018 0.2367 0.2594; 0.4855 0.2415 0.7514; 0.5141 0.5098 0.9966; 0.5134 0.5119 0.4963; 0.4841 0.7434 0.2485; 0.7336 0.0091 0.7518; 0.7652 0.2428 0.0000; 0.7674 0.2418 0.5023; 0.7668 0.7385 0.9966", "Zr": "0.9831 0.2446 0.2507; 0.0147 0.5091 0.0000; 0.9827 0.7407 0.7499; 0.2348 0.0117 0.2535; 0.2321 0.0057 0.7446; 0.2594 0.2326 0.9821; 0.2341 0.5082 0.7489; 0.2648 0.7417 0.9982; 0.5160 0.0080 0.0028; 0.5163 0.0063 0.5026; 0.4850 0.7411 0.7498; 0.7404 0.0070 0.2498; 0.7325 0.5115 0.2494; 0.7322 0.5075 0.7478; 0.7663 0.7431 0.5001", "O": "0.1423 0.1515 0.1274; 0.1170 0.1484 0.3762; 0.1308 0.1454 0.6221; 0.1199 0.1488 0.8665; 0.0688 0.4056 0.1764; 0.1760 0.4075 0.4445; 0.0625 0.4119 0.6865; 0.1876 0.4121 0.9381; 0.1270 0.6554 0.1233; 0.1146 0.6488 0.3796; 0.1348 0.6442 0.6249; 0.1159 0.6401 0.8732; 0.0700 0.9128 0.1993; 0.1874 0.9165 0.4383; 0.0642 0.9098 0.6772; 0.1881 0.9054 0.9206; 0.3857 0.1411 0.1266; 0.3714 0.1113 0.3755; 0.3850 0.1093 0.6244; 0.3679 0.1003 0.8726; 0.4164 0.3547 0.4052; 0.3155 0.3372 0.6805; 0.4283 0.3426 0.9272; 0.3865 0.6094 0.1228; 0.3717 0.6189 0.3800; 0.3827 0.6043 0.6249; 0.3669 0.6063 0.8739; 0.3226 0.8505 0.1738; 0.4328 0.8459 0.4266; 0.3191 0.8399 0.6770; 0.4374 0.8397 0.9299; 0.6381 0.1444 0.1286; 0.6214 0.1434 0.3809; 0.6354 0.1455 0.6292; 0.6131 0.1445 0.8788; 0.5514 0.4085 0.1743; 0.6730 0.4037 0.4241; 0.5629 0.4070 0.6726; 0.6785 0.4077 0.9273; 0.6325 0.6447 0.1245; 0.6152 0.6453 0.3741; 0.6313 0.6423 0.6226; 0.6170 0.6441 0.8742; 0.5670 0.9143 0.1836; 0.6843 0.9097 0.4300; 0.5665 0.9105 0.6811; 0.6833 0.9112 0.9319; 0.8800 0.1152 0.1306; 0.8674 0.1069 0.3789; 0.8835 0.1052 0.6251; 0.8592 0.1123 0.8715; 0.8121 0.3462 0.1776; 0.9274 0.3446 0.4301; 0.8155 0.3406 0.6777; 0.9334 0.3385 0.9305; 0.8815 0.6068 0.1245; 0.8655 0.6061 0.3741; 0.8821 0.6058 0.6246; 0.8633 0.5986 0.8740; 0.8206 0.8425 0.1735; 0.9328 0.8415 0.4299; 0.8137 0.8408 0.6800; 0.9283 0.8279 0.9241"}}, "run_times": ["one phase's search with PET-MAD, and its r²SCAN+rVV10 relaxations in our DFT code, 15 runs (95 atoms): 742 to 1,980 s each on 4 vCPUs (AMD EPYC).", "one phase's search with PET-MAD, and its r²SCAN+rVV10 relaxations in our DFT code, 5 runs (95 atoms): 990 to 2,363 s each on 8 vCPUs (AMD EPYC).", "tighter r²SCAN+rVV10 relaxations of the phases in our DFT code, 12 runs (95 atoms): 61 to 210 s each on 8 vCPUs (AMD EPYC, Intel Xeon).", "r²SCAN+rVV10 single points in our DFT code, with a search for lower electronic states and Bader charges (95 atoms): 976 s on 16 vCPUs (AMD EPYC).", "the phases, bands and saddle relaxed again in r²SCAN, in our DFT code, with steps from PET-MAD (95 atoms): 2,177 s on 8 vCPUs (AMD EPYC).", "tighter r²SCAN relaxations of the phases in our DFT code (95 atoms): 289 s on 8 vCPUs (AMD EPYC).", "r²SCAN single points in our DFT code, with a search for lower electronic states (95 atoms): 500 s on 16 vCPUs (AMD EPYC).", "the phases, bands and saddle relaxed again in PBEsol, in our DFT code, with steps from PET-MAD (95 atoms): 1,157 s on 8 vCPUs (AMD EPYC).", "tighter PBEsol relaxations of the phases in our DFT code (95 atoms): 223 s on 8 vCPUs (AMD EPYC).", "PBEsol single points in our DFT code, with a search for lower electronic states (95 atoms): 104 s on 16 vCPUs (AMD EPYC).", "the phases, bands and saddle relaxed again in LDA, in our DFT code, with steps from PET-MAD (95 atoms): 1,498 s on 8 vCPUs (AMD EPYC).", "tighter LDA relaxations of the phases in our DFT code (95 atoms): 148 s on 8 vCPUs (AMD EPYC).", "LDA single points in our DFT code, with a search for lower electronic states (95 atoms): 129 s on 16 vCPUs (AMD EPYC).", "HSE06 single points in our DFT code, with a search for lower electronic states (95 atoms): 65 s on one H200.", "r²SCAN+rVV10 single points in our DFT code, with a search for lower electronic states (95 atoms): 208 s on 16 vCPUs (Intel Xeon).", "r²SCAN+rVV10 single points in our DFT code, with a search for lower electronic states (95 atoms): 148 s on 8 vCPUs (AMD EPYC)."]}